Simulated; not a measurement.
{"formula": "V6Mn5Fe", "space_group": "Immm", "property": "electric field gradients and quadrupole couplings", "method": {"name": "r²SCAN", "program": "dft", "known_error": "In our tests on 74 crystals, none a known magnet or with a U, 83 quadrupole couplings lay typically 10% from the measured ones, but small ones can be far off, and in four salts with nearly degenerate d orbitals Fe's Mössbauer splittings were mostly 1.6 to 3 times too large."}, "notes": ["The gradients are for atoms at rest. Vzz is the tensor's principal value of largest size. A coupling is the size of eQVzz/h, for the isotope's tabulated quadrupole moment Q (Stone, IAEA, INDC(NDS)-0833, 2021). A site's number counts its element's sites in the structure's order.", "The gradients are those of the magnetic state, whose order, uneven filling of the orbitals or slight distortion can give a site a gradient or an asymmetry that the structure's symmetry forbids. Where it makes a site's atoms differ, the largest is given. An NQR line leaves out the hyperfine field of that order, which would split it.", "The remaining notes are on the crystal's structure and ground state.", "r²SCAN puts the magnetic metals Cr, Fe and Co too low in energy beside many of their compounds, so one that has been made can seem unstable, most of all where that element is among its competing phases.", "r²SCAN can give a metal moments that are too large, or that the real one lacks, and can choose the wrong order.", "r²SCAN's large moments on V made several metals' volumes over 5% too large in our tests."], "caution": "Some of these results are doubtful; see the notes after them.", "structure": {"cell": {"a": 4.221, "b": 5.961, "c": 12.664}, "sites": [["V", "4g", 0, 0.2517, 0], ["V", "8l", 0, 0.2491, 0.3341], ["Mn", "2b", 0, 0.5, 0.5], ["Mn", "4i", 0, 0, 0.1661], ["Mn", "4j", 0.5, 0, 0.3325], ["Fe", "2c", 0.5, 0.5, 0]], "relaxed_in": "r²SCAN", "starting_structure": "a calculated one from the Alexandria database"}, "values": {"sites": {"V1": {"Vzz_1e21_V_per_m2": -0.41, "asymmetry": 0.82, "Vzz_axis": "along c", "isotope": "51V", "quadrupole_coupling_size_MHz": 0.52, "highest_NQR_line_MHz": 0.103}, "V2": {"Vzz_1e21_V_per_m2": 0.32, "asymmetry": 0.17, "Vzz_axis": "along its bonds to Fe and Mn", "isotope": "51V", "quadrupole_coupling_size_MHz": 0.403, "highest_NQR_line_MHz": 0.086}, "Mn1": {"Vzz_1e21_V_per_m2": 0.62, "asymmetry": 0.01, "isotope": "55Mn", "quadrupole_coupling_size_MHz": 4.92, "highest_NQR_line_MHz": 1.48}, "Mn2": {"Vzz_1e21_V_per_m2": null}, "Mn3": {"Vzz_1e21_V_per_m2": null}, "Fe": {"Vzz_1e21_V_per_m2": 0.25, "asymmetry": 0.28}}}, "ground_state": {"method": "r²SCAN", "program": "dft", "energy_above_hull_meV_per_atom": 3, "magnetic_order": "ferrimagnetic"}, "notes_on_the_results": {"notes": ["In 10²¹ V/m², Vzz comes out as −0.01 (asymmetry 0.76) at Mn2 and −0.22 (asymmetry 0.45) at Mn3. That isn't given as a value, since it changes much with the k-points.", "At V1, a coarser mesh of k-points changes the gradient by 8%.", "At V2, a coarser mesh of k-points changes the gradient by 8%.", "By Löwdin's projections, V1's d orbitals hold 3.94 electrons, and dxy + dx²−y² − (dxz + dyz)/2 − dz² is −0.04, with z along the axis of Vzz; V2's d orbitals hold 3.94 electrons, and dxy + dx²−y² − (dxz + dyz)/2 − dz² is +0.04, with z along the axis of Vzz. These counts move charge from anions to cations, so they compare only between sites with like neighbours, and to about 0.03 electron. A positive imbalance makes Vzz more positive, but uneven p orbitals, which aren't counted, often outweigh it.", "At Mn1 and Fe, a coarser mesh of k-points may change the gradient by up to a quarter, or by 0.04 × 10²¹ V/m² where it is small.", "Where the asymmetry is near 1, Vzz's sign and axis say little."]}, "run_times": {"this_property": ["r²SCAN single point with electric field gradients, 2 runs (12 atoms, spin-polarised): 45 s (540 k-points) and 85 s (1,125 k-points) on 16 vCPUs (AMD EPYC).", "r²SCAN single point (12 atoms, 540 k-points, spin-polarised): 48 s on 16 vCPUs (AMD EPYC).", "Together these used 47 vCPU-minutes."]}}